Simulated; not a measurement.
{"formula": "Ta2Pd3S8", "space_group": "Pbam", "property": "spin–orbit splittings at the band edges", "method": {"name": "r²SCAN with spin–orbit coupling", "program": "dft", "known_error": "In our tests on 11 semiconductors with no atom heavier than tellurium, r²SCAN's split-off energies were typically 5% under the measured ones (in Carrier and Wei, arXiv:cond-mat/0403409), while its gaps are usually too narrow, and its spin splittings have had only one test against measurement (Sakano et al., arXiv:1205.3005)."}, "notes": ["The bands, and so the gap, were made self-consistent with spin–orbit coupling, with no atom moved.", "The crystal has an inversion, which with time reversal keeps every level twofold, so no band's spins are split.", "Coordinates of k are in the reciprocal axes of the conventional cell."], "values": {"r²SCAN_gap_without_the_coupling_eV": 1.05, "r²SCAN_gap_with_the_coupling_eV": 1.04, "valence_top_at": "zone-boundary point k = (0, 0.5, 0)", "conduction_bottom_at": "near k = (0, 0, 0.23)", "valence_spin_splitting_meV": 0, "valence_spin_splitting_coefficient_α_eV_Å": 0, "conduction_spin_splitting_meV": 0, "conduction_spin_splitting_coefficient_α_eV_Å": 0}, "structure": {"cell": {"a": 10.639, "b": 14.773, "c": 3.452}, "sites": [["Pd", "2a", 0, 0, 0], ["Pd", "4g", 0.1391, 0.2758, 0], ["Ta", "4h", 0.1994, 0.8776, 0.5], ["S", "4g", 0.0341, 0.8441, 0], ["S", "4g", 0.2202, 0.9982, 0], ["S", "4h", 0.0724, 0.3737, 0.5], ["S", "4h", 0.2349, 0.7152, 0.5]], "relaxed_in": "r²SCAN", "starting_structure": "a guess, made by putting other elements into another crystal's structure, and relaxing or resizing it with learned potentials"}, "ground_state": {"method": "r²SCAN", "program": "dft", "energy_above_hull_meV_per_atom": 0, "magnetic_order": "none"}, "notes_on_the_results": {"notes": ["Without the coupling, neither edge is a threefold level that lies clear of the other bands, so no split-off energy is given.", "The remaining notes are on the crystal's structure and ground state.", "At its size, the gap in r²SCAN is typically 20 to 40% too narrow, by our tests, and can be under half the real one."]}, "run_times": {"this_property": ["r²SCAN+SOC single point with band energies (26 atoms, 20 k-points, with a search for the band edges over many further k-points): 40 s on 16 vCPUs (AMD EPYC)."]}}